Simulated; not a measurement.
{"formula": "ZnBe3Te4", "space_group": "P-43m", "property": "point defect", "of": {"defect": "Be on Zn's site"}, "method": {"name": "r²SCAN supercell at one k-point, searched from several starting structures in PBEsol, corrected for its size, and set against HSE06's band edges", "program": "VASP 6.6.1, with our DFT code for the band edges and the permittivity, and pydefect 0.10.1 for the correction", "known_error": "This sort of defect wasn't checked systematically, but donors' levels deeper than 0.1 eV were 0.4 eV from measured ones on average, and anion vacancies' 0.6 eV; formation energies were 0.5 eV off for Schottky and Frenkel pairs, nearly all in halides, and a like calculation of neutral oxygen vacancies was 0.8 eV off."}, "notes": ["An electron that might trap itself beside it wasn't sought. Only the nearest neighbours are listed, so longer bonds may be left out. HSE06 often makes so wide a gap too narrow, by a few tenths of an eV or, in the widest, by over 2 eV, so levels may lie further from one edge or both than is given, and one just inside the true gap may be missed. The edges' error also passes into the formation energies of charged states, and of those with a shallow or localised carrier.", "The remaining notes are on the crystal's structure and ground state.", "The gap in r²SCAN is typically 20 to 30% too narrow, by our tests.", "With spin–orbit coupling a gap in r²SCAN is usually too narrow, so it needn't be nearer the real one than the gap without."], "caution": "Some of these results are doubtful; see the notes after them.", "structure": {"cell": {"a": 5.777}, "sites": [["Zn", "1a", 0, 0, 0], ["Be", "3c", 0, 0.5, 0.5], ["Te", "4e", 0.2595, 0.2595, 0.2595]], "relaxed_in": "r²SCAN", "starting_structure": "a calculated one, made by putting other elements into a structure from the Materials Project or the Crystallography Open Database and relaxing it with the learned potential PET-OMat"}, "values": {"host_band_gap_eV": 2.71, "stable_charges": [0], "transition_levels": [], "formation_energy_with_fermi_level_at_valence_band_top_eV": {"0": -0.12}, "formation_energy_with_fermi_level_in_mid_gap_eV": -0.12, "growth_for_these_energies": {"favours_the_defect": "most", "chemical_potentials_from_elements_at_0_K_eV": {"Be": 0.0, "Zn": -0.21}, "in_equilibrium_with": ["the phases into which the crystal would decompose, in its place", "solid BeTe from the Materials Project", "solid ZnTe from the Materials Project"]}}, "ground_state": {"method": "r²SCAN", "program": "our DFT code", "energy_above_hull_meV_per_atom": 17, "magnetic_order": "none"}, "notes_on_the_results": {"notes": ["Its formation energy is below zero at every Fermi level, so either the crystal takes up this defect in bulk, or a competing phase that would limit it isn't listed.", "Charges from +2 to −2 were calculated, in a supercell of 48 atoms whose images lie 10.0 Å apart. There, at one mean-value k-point, away from Γ, VASP relaxed 14 defect structures with PBEsol, and then, with r²SCAN, the best at each charge that the defect held. A relaxation stops, often at its first step in the second functional, once it is predicted to gain under 4 meV more in the first or 8 meV in the second, and that gain is counted. One that runs out of steps may have up to 50 meV left. The size correction (after Kumagai and Oba) uses a static permittivity of 8.8.", "Aligned by the mean electrostatic potential, HSE06's valence-band top lies 0.28 eV below r²SCAN's, and its conduction-band bottom 0.18 eV above r²SCAN's, whose gap is 2.26 eV with the supercell's settings. These values leave out spin–orbit coupling, which narrows the ground state's gap by 0.28 eV. Unless it is said below, a deep level stays put while those edges move, so its depth changes by that edge's shift.", "The defect is neutral at every Fermi level, with no level in the gap.", "At a charge of 0, it has 4 Te at 2.45 Å, where Zn had 4 Te at 2.60 Å.", "These energies put the crystal 17 meV per atom above its competing phases of other formulas, which is within the functional's error, so it is taken as level with them, which narrows the chemical potentials' range or fixes them."]}, "run_times": {"this_property": ["Our DFT code, r²SCAN single point (8 atoms, 54 k-points): 6 s on 4 vCPUs (AMD EPYC).", "Our DFT code, HSE06 single point (8 atoms, 54 k-points): 15 s on 16 vCPUs (AMD EPYC).", "Our DFT code, r²SCAN single point with band energies (8 atoms, 5×5×5 k-mesh, bands at 4 k-points): 8 s on 4 vCPUs (AMD EPYC).", "Our DFT code, r²SCAN DFPT Γ-point phonons, permittivity and Born charges with their ground state (8 atoms, 5×5×5 k-mesh, further k-points of its own for the field's response): 18 s on 16 vCPUs (AMD EPYC).", "pydefect, finite-size charge corrections, 11 runs: 1 to 2 s each on 4 vCPUs (AMD EPYC), summing to 20 s.", "Its runs, timed or not, include those on the perfect crystal, and any on an element, but not those behind its hull of competing phases."]}}